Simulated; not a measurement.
{"formula": "Ba2BiSbO6", "space_group": "C2/m", "property": "Bader charges", "method": {"name": "r²SCAN, with Bader's analysis of the density", "program": "our DFT code", "known_error": "In our tests on over 100 crystals, our DFT code's and VASP's mean charges of an element differed by 0.01 e in the median, and by about 0.3 e at most, in perchlorates, where our DFT code's match a calculation with all the electrons."}, "notes": ["A Bader charge is not an oxidation state: in a salt it's usually smaller, and in an alloy it also counts how the atoms share the space.", "Our own script averages the atoms' charges, and gives any maximum of the density on a bond between two like atoms of a non-metal or metalloid to those atoms.", "The values leave out spin–orbit coupling.", "The remaining notes are on the crystal's structure and ground state.", "With spin–orbit coupling a gap in r²SCAN is usually too narrow, so it needn't be nearer the real one than the gap without."], "values": {"mean_charges_e": {"Ba": 1.59, "Bi": 1.99, "Sb": 3.0, "O": -1.36}, "mean_basin_volumes_Å3": {"Ba": 23.3, "Bi": 16.3, "Sb": 9.0, "O": 14.2}}, "structure": {"cell": {"a": 10.466, "b": 6.041, "c": 6.094, "beta": 125.32}, "sites": [["Ba", "4i", 0.2489, 0, 0.7459], ["Bi", "2a", 0, 0, 0], ["Sb", "2d", 0, 0.5, 0.5], ["O", "4i", 0.2692, 0, 0.2142], ["O", "8j", 0.0293, 0.2667, 0.2998]], "relaxed_in": "r²SCAN", "starting_structure": "a measured one from the Crystallography Open Database"}, "ground_state": {"method": "r²SCAN", "program": "our DFT code", "energy_above_hull_meV_per_atom": 0, "magnetic_order": "none"}, "notes_on_the_results": {"notes": ["The remaining notes are on the crystal's structure and ground state.", "Without spin–orbit coupling, a wide gap in r²SCAN of an oxide of Bi is typically within about 10% of the measured edge of absorption."]}, "run_times": {"this_property": ["Our DFT code, r²SCAN single point with Bader charges (10 atoms, 6×6×6 k-mesh): 15 s on 4 vCPUs (AMD EPYC)."]}}